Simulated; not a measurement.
{"formula": "MnAl2O4", "space_group": "Fd-3m", "property": "the elastic constants, and the bulk, shear and Young's moduli", "method": {"name": "small strains, starting from the crystal as relaxed in PBE", "program": "our DFT code", "run_in": "PBE", "as_run": ["Our DFT code strained the relaxed crystal, in PBE."], "in_general": "The cell is strained slightly along each independent direction, its atoms are relaxed, and the elastic constants are read from the stresses, in the ground state's own method and magnetic order. The moduli are Hill's means for a dense polycrystal at 0 K. They say how a perfect crystal gives at first, and nothing of when it yields or breaks. Our DFT code, VASP or ABINIT gives the forces and stresses, and our own scripts fit the constants to them. Outside our DFT code they also relax the atoms, and they correct VASP's stress for its cutoff."}, "notes": ["Our DFT code strained the relaxed crystal, in PBE."], "structure": {"origin_choice": 2, "cell": {"a": 8.268}, "sites": [["Mn", "8a", 0.125, 0.125, 0.125], ["Al", "16d", 0.5, 0.5, 0.5], ["O", "32e", 0.266, 0.266, 0.266]], "relaxed_in": "PBE", "starting_structure": "a calculated one from the Materials Project"}, "values": {"bulk_modulus_in_GPa": 180, "shear_modulus_in_GPa": 75, "Young's_modulus_in_GPa": 198}, "notes_on_the_results": {"notes": ["Elastic constants in GPa (atoms relaxed under strains of about 1%): C₁₁ = 253, C₁₂ = 143, C₄₄ = 92.6.", "A polycrystal, by Hill's mean: bulk modulus 180 GPa, shear modulus 75.1 GPa, Young's modulus 198 GPa, Poisson's ratio 0.32."]}, "run_times": {"this_calculation": ["Our DFT code, PBE relaxation in a fixed cell for the elastic constants, 2 runs (14 atoms, 5×5×5 k-mesh, spin-polarised, 3 steps): 12 to 23 s each on 16 vCPUs (AMD EPYC).", "Our DFT code, PBE relaxation in a fixed cell for the elastic constants (14 atoms, 5×5×5 k-mesh, spin-polarised, 3 steps): 7 s on 4 vCPUs (AMD EPYC).", "Together these used 9.8 vCPU-minutes."]}}